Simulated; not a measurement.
{"formula": "SrPd2Si2", "space_group": "I4/mmm", "property": "surface energy and work function", "of": {"face": "(1 0 3)", "termination": "Pd, with Si at 0.34 Å beneath it as cut"}, "method": {"name": "r²SCAN on a slab", "program": "dft", "known_error": "In our r²SCAN tests, work functions were 0.2 eV too low on average and up to 0.7 (37 faces of 16 crystals), and five elements' mean surface energies within 21% of measurement; compounds' are untested."}, "notes": ["The surface stress is rough: in our test on one face of a metal, it went from 0.8 to 1.9 N/m with the mesh and the thickness.", "The slab is bare and stoichiometric. A learned potential (PET-OMat) chose its cut and starting positions, from which r²SCAN relaxed it. A reconstruction may have been missed, and no other thickness was tried."], "values": {"surface_energy_J_per_m2": 0.91, "work_function_eV": 3.48, "tensile_surface_stress_averaged_over_directions_N_per_m": 0.3, "outer_atoms_move_out_from_slab_middle_A": {"Pd": -0.32}}, "structure": {"cell": {"a": 4.313, "c": 9.949}, "sites": [["Sr", "2a", 0, 0, 0], ["Pd", "4d", 0, 0.5, 0.25], ["Si", "4e", 0, 0, 0.3733]], "relaxed_in": "r²SCAN", "starting_structure": "a calculated one from the Materials Project", "slab": {"atoms": 30, "thickness_A": 15.8, "surface_cell": {"a": 4.31, "b": 8.44, "gamma": 104.8}}}, "ground_state": {"method": "r²SCAN", "program": "dft", "energy_above_hull_meV_per_atom": 0, "magnetic_order": "none"}, "notes_on_the_results": {"notes": ["The cut breaks 17.0 Sr–Pd (3.29 Å), 11.4 Sr–Si (3.30 Å), 5.7 Pd–Pd (3.05 Å), 5.7 Pd–Si (2.48 Å) and 2.8 Si–Si (2.52 Å) bonds per nm², for the two new faces together."]}, "run_times": {"this_property": ["The learned potential PET-OMat, first guess at the structure, which DFT may not use (5 atoms): 11 s on 4 vCPUs (AMD EPYC).", "The learned potential PET-OMat, screening and relaxations of candidate slabs, 3 runs (at most 112 atoms): from 25 s (1 face) to 2.6 min (13 faces) on 16 vCPUs, summing to 3.5 min.", "r²SCAN relaxation in a fixed cell, 5 runs (cell with vacuum): from 13 s (15 atoms, 81 k-points, 4 steps) to 59 s (40 atoms, 35 k-points, 5 steps) on 16 vCPUs (AMD EPYC), summing to 3.4 min.", "r²SCAN single point, 6 runs: from 18 s (10 atoms, 1,134 k-points) to 94 s (40 atoms, 70 k-points, cell with vacuum) on 16 vCPUs (AMD EPYC), summing to 4.9 min.", "r²SCAN single point, 4 runs: from 34 s (5 atoms, 2,366 k-points) to 60 s (5 atoms, 2,275 k-points) on 4 vCPUs (AMD EPYC), summing to 2.9 min.", "Together these used 3.4 vCPU-hours.", "These runs were for 5 cuts of its faces together."]}}